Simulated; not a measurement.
{"formula": "Y5Cu2Ga", "space_group": "I4/mcm", "property": "plasma frequency and Fermi velocity", "method": {"name": "r²SCAN", "program": "The DFT code and BoltzTraP2 26.3.1", "known_error": "In our tests on 28 metals, its plasma frequencies missed the measured ones by 13% in the median and were mostly too high, most of all in the magnets Fe and FeSn, at 1.7 and 2.6 times the measured."}, "notes": ["BoltzTraP2 interpolated the bands from 2555 irreducible k-points. The sums over the Fermi surface are at 300 K, without spin–orbit coupling. The plasma frequency is Drude's, unscreened. All electrons are taken to have one mean free path λ, which isn't calculated. Correlations that make electrons heavier are left out.", "These are the figures of the magnetic order that is given, and can change much with that order."], "caution": "The crystal's structure or ground state is in some doubt; see the notes after the results.", "structure": {"cell": {"a": 7.735, "c": 13.08}, "sites": [["Y", "4c", 0, 0, 0], ["Y", "16l", 0.1614, 0.6614, 0.1444], ["Cu", "8h", 0.3758, 0.8758, 0], ["Ga", "4a", 0, 0, 0.25]], "relaxed_in": "r²SCAN", "starting_structure": "a calculated one from the Alexandria database"}, "values": {"plasma_frequency_eV": 2.33, "rms_fermi_velocity_1e5_m_per_s": 2.05, "resistivity_times_mean_free_path_1e-16_ohm_m2": 20.0, "lowest_plasma_frequency_eV": 2.24, "highest_plasma_frequency_eV": 2.38, "resistivity_times_mean_free_path_along_best_axis_1e-16_ohm_m2": 19.1, "resistivity_times_mean_free_path_along_worst_axis_1e-16_ohm_m2": 21.9, "spin_polarisation_of_current_percent": 1}, "ground_state": {"method": "r²SCAN", "program": "dft", "energy_above_hull_meV_per_atom": 40, "magnetic_order": "ferromagnetic", "kind_of_order_is_decided_in_this_method": false}, "notes_on_the_results": {"notes": ["The plasma frequency is 2.38 eV in the ab plane and 2.24 along c, with a root mean square of 2.33.", "The resistivity times λ is 19.1 × 10⁻¹⁶ Ω m² in the ab plane and 21.9 along c, with a harmonic mean of 20.0.", "The mean plasma frequency is 1.66 eV for the majority spin and 1.64 eV for the minority spin, which add in squares. In these sums the two spins have 0.58 and 0.62 states per eV and atom, with root-mean-square velocities of 2.10 and 2.01 × 10⁵ m/s. With one relaxation time, the current's spin polarisation is 1%, in favour of the majority spin.", "The remaining notes are on the crystal's structure and ground state.", "The magnetic order is undecided, since the lowest states are too close to rank with confidence. DFT often gives a metal weak moments that the real one lacks, so this one's may not be real."]}, "run_times": {"this_property": ["r²SCAN single point with band energies, 17 runs (16 atoms, 245 k-points, spin-polarised): from 32 s (bands at 27 k-points) to 1.8 min (bands at 425 k-points) on 16 vCPUs, summing to 22 min.", "BoltzTraP2, band interpolation and Boltzmann transport, 6 runs (16 atoms): from 4 s (22 bands, 27 irreducible k-points) to 59 s (22 bands, 2,555 irreducible k-points) on 4 vCPUs (Intel Xeon), summing to 91 s.", "Together these used 5.9 vCPU-hours."]}}